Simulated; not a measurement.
{"formula": "Sc3Ga5O12", "space_group": "Ia-3d", "property": "point defect", "of": {"defect": "Sc on Ga's site", "site": ["Ga", "16a", 0, 0, 0]}, "method": {"name": "r²SCAN supercell at one k-point, searched from several starting structures in PBEsol, corrected for its size, and set against HSE06's band edges", "program": "VASP 6.6.1, with our DFT code for the band edges and the permittivity, and pydefect 0.10.1 for the correction"}, "notes": ["Where Sc has a partly filled d or f shell, its levels are less sure, since r²SCAN misplaces such a shell.", "An electron that might trap itself beside it wasn't sought. This Sc has no valence electron left to give once the defect's charge is 0, so at +2 the further holes are on the host's atoms. Only the nearest neighbours are listed, so longer bonds may be left out. HSE06 often makes so wide a gap too narrow, by a few tenths of an eV or, in the widest, by over 2 eV, so levels may lie further from one edge or both than is given, and one just inside the true gap may be missed. The edges' error also passes into the formation energies of charged states, and of those with a shallow or localised carrier.", "The remaining notes are on the crystal's structure and ground state.", "The gap in r²SCAN is typically 20 to 30% too narrow, by our tests."], "caution": "Some of these results are doubtful; see the notes after them.", "structure": {"cell": {"a": 11.95}, "sites": [["Sc", "24c", 0.125, 0, 0.25], ["Ga", "16a", 0, 0, 0], ["Ga", "24d", 0.375, 0, 0.25], ["O", "96h", 0.0242, 0.0596, 0.6519]], "relaxed_in": "r²SCAN", "starting_structure": "a calculated one from the Alexandria database"}, "values": {"host_band_gap_eV": 5.45, "stable_charges": [0], "further_charges_may_be_stable": true, "transition_levels": [], "formation_energy_with_fermi_level_at_valence_band_top_eV": {"0": 0.43}, "formation_energy_with_fermi_level_in_mid_gap_eV": 0.43, "growth_for_these_energies": {"favours_the_defect": "most", "chemical_potentials_from_elements_at_0_K_eV": {"Sc": -4.61, "Ga": -0.18}, "in_equilibrium_with": ["the phases into which the crystal would decompose, in its place", "solid Ga₂O₃ from the Materials Project", "solid ScGaO₃ from the Materials Project"]}}, "ground_state": {"method": "r²SCAN", "program": "our DFT code", "energy_above_hull_meV_per_atom": 51, "magnetic_order": "none"}, "notes_on_the_results": {"notes": ["Charges from +4 to −2 were calculated, in a supercell of 80 atoms whose images lie 10.3 Å apart. There, at one mean-value k-point, away from Γ, VASP relaxed 22 defect structures with PBEsol, and then, with r²SCAN, the best at each charge that the defect held. A relaxation stops, often at its first step in the second functional, once it is predicted to gain under 4 meV more in the first or 8 meV in the second, and that gain is counted. One that runs out of steps may have up to 50 meV left. The size correction (after Kumagai and Oba) uses a static permittivity of 21. Of two sites it is on the one that is lowest at a charge of 0, by 0.80 eV in PBEsol. Its other charges were started only there, and on another site its levels may differ.", "Aligned by the mean electrostatic potential, HSE06's valence-band top lies 0.73 eV below r²SCAN's, and its conduction-band bottom 0.48 eV above r²SCAN's, whose gap is 4.23 eV with the supercell's settings. Unless it is said below, a deep level stays put while those edges move, so its depth changes by that edge's shift.", "The charges' crossing (+2/0) lies 0.42 eV above the valence-band top.", "At a charge of 0, it has 6 O at 2.07 Å, where Ga had 6 O at 1.97 Å. At a charge of +2, it has 7 O at 2.02 to 2.39 Å, where Ga had 6 O at 1.97 Å, and lies 0.3 Å off the site, and 2 O atoms have moved 1.5 to 1.6 Å off their sites, and two O have formed a bond of 1.46 Å. At a charge of +1 the defect has the localised hole. It is shared by two O, which close from 2.53 to 2.24 Å and hold 45% and 32% of its orbital.", "These energies put the crystal 51 meV per atom above its competing phases of other formulas, so it is taken as level with them, which narrows the chemical potentials' range or fixes them.", "The following capture's numbers are only for information, and aren't settled, since the energy of one of its two charges isn't. At a charge of +1 the defect can capture an electron from the conduction-band bottom, which frees 4.76 eV. The atoms then move, by 2.4 amu^½ Å in mass-weighted distance, and give 1.38 eV to phonons, so the emission peaks at 3.37 eV. Of that relaxation, 0.37 eV is the correction for the cell's size, mostly for the ions' polarisation beyond it. The motion and its forces are only those within the cell. By the forces that set off that motion, the phonons' mean energy is 61 meV, and so the Huang–Rhys factor is 23. That makes the band 0.68 eV wide at half its height in the cold, and 0.75 eV at 300 K. The two states' parabolas cross 2.1 eV up, which is the classical barrier to capture without light. Any error in HSE06's gap passes into these energies.", "These further numbers aren't settled. A state at a charge of +3 isn't counted, since this method can't put a further, loosely held hole on the same footing as the trapped first one. If it is counted, then by r²SCAN's own states, at +3, +2 and 0, without the trapped one, (+3/0) lies 0.45 eV above the valence-band top.", "A hole traps itself beside it by 0.69 eV, and in the perfect crystal by 0.66 eV, so the defect hardly binds it, and the energy and levels at a charge of +1 aren't counted. Whether a charge more positive than 0 is stable isn't known, since that turns on an energy that this method can't give.", "These numbers aren't settled, and are only for information. With the Fermi level at the valence-band top, the formation energy came out at −0.40 eV at a charge of +2 and −0.26 eV at +1. A localised carrier's energy is from an orbital of the distorted cell without it, and moves with its band edge from r²SCAN to HSE06. Counted from the valence-band top, the runs put the level (+2/+1) at 0.15 eV and the level (+1/0) at 0.69 eV.", "O₂ is taken as no richer than at 1000 K and 1 bar, and all else is at 0 K. No growth is in equilibrium with so unstable a crystal. Its own atoms' chemical potentials are on average 0.05 eV higher than those that are used, and one element's may be many times that, which would shift the formation energies, but not the levels."], "on_the_method": {"known_error": "This sort of defect wasn't checked systematically, but donors' levels deeper than 0.1 eV were 0.4 eV from measured ones on average, and anion vacancies' 0.6 eV; formation energies were 0.5 eV off for Schottky and Frenkel pairs, nearly all in halides, and a like calculation of neutral oxygen vacancies was 0.8 eV off."}}, "run_times": {"this_property": ["Our DFT code, r²SCAN single point (80 atoms, 3×3×3 k-mesh): 19 s on 4 vCPUs (Intel Xeon 6975P-C).", "Our DFT code, HSE06 single point (80 atoms, 2×2×2 k-mesh): 4.2 min on 16 vCPUs (Intel Xeon).", "Our DFT code, r²SCAN single point with band energies (80 atoms, 3×3×3 k-mesh, bands at 4 k-points): 25 s on 4 vCPUs (Intel Xeon 6975P-C).", "Our DFT code, r²SCAN DFPT Γ-point phonons, permittivity and Born charges with their ground state (80 atoms, 3×3×3 k-mesh, further k-points of its own for the field's response): 11 s on one H100 GPU.", "pydefect, finite-size charge corrections, 22 runs: 1 to 3 s each on 4 vCPUs (AMD EPYC), summing to 50 s.", "Its runs, timed or not, include those on the perfect crystal, and any on an element, but not those behind its hull of competing phases."]}}